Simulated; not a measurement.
{"material": "R-3m PdCoO₂(01-12) on P-3m1 TiSe₂(0001)", "family": "joints between two conductors", "design": {"substrate": "TiSe2", "film": "PdCoO2", "fit": 1}, "method": "One abrupt interface between two stoichiometric slabs in vacuum, at 0 K, with the film strained to the substrate. Indices are on the axes of each space group's standard setting. Each crystal was relaxed beforehand in r²SCAN+rVV10 in VASP. The learned potential PET-MAD ranked its faces and endings, and with D3 chose the arrangement, and but for magnetic metals and some other magnets set the film's thinning and inner displacements and each slab's far face, which DFT holds as they are. r²SCAN+rVV10 in our DFT code (PAW, 480 eV, dipole correction) relaxed up to 6 Å on each side of the interface, and the same atoms of each slab alone, for up to three pairs of endings. The values are those of the pair with the highest work of separation less the cost of its two cuts, which is the potential's less what the bare slabs gain in DFT.", "check_against_measurements": {"summary": "The works were compared with published values for 30 pairs. The 6 pairs of solid elements, whose values rest on estimated surface energies, were 0.27 J/m² off (root mean square), but the 24 of a metal on a carbide, nitride or boride, mostly measured as liquid drops and then raised by 28% (the median by which the solid metals' calculated surface energies exceed their liquids' measured surface tensions), were 1.3 J/m² too high on average, and their differences hardly beat predicting none (1.15 against 1.26 J/m²). The work functions of 41 faces, nearly all of elements, were 0.31 eV off, and 0.11 eV too low on average. Works between other compounds, and the distance, are unchecked. About a fifth of the library was added after this comparison: most of its magnets, ordered alloys and semimetals, every crystal of over 24 atoms, and those with Pr, Nd or a noble gas.", "properties": {"work of separation": {"bar": "missed, with an error in a change of 1.18 J/m², against a bar of 0.45 and 1.44 for predicting no change", "least_change_taken_as_resolved": "1.45 J/m²"}, "contact potential": {"bar": "missed, with an error in a change of 0.41 eV, against a bar of 0.30 and 0.82 for predicting no change", "least_change_taken_as_resolved": "0.45 eV"}}}, "warnings": ["Nothing tests how far the two crystals would react in time, or whether this interface could be grown. Other faces, endings or oxygen contents can give very different values."], "caution": "Some of these results are doubtful; see the notes after them.", "substrate": {"formula": "TiSe2", "space_group": "P-3m1", "lattice_lengths_A": [3.546, 3.546, 6.074], "face": "(0001)", "cells_in_the_ending": 1, "outer_planes_before_relaxing": "Se, Ti at 1.5 Å", "on_the_relaxed_bare_face": "each element's outermost atom lies at a depth of 0.0 Å for Se and 1.5 Å for Ti", "bare_work_function_eV": 5.5}, "film": {"formula": "PdCoO2", "space_group": "R-3m", "lattice_lengths_A": [2.817, 2.817, 17.74], "face": "(01-12)", "cells_in_the_ending": 1, "outer_planes_before_relaxing": "O, PdCo at 0.5 Å, O at 1.1 Å, O at 2.4 Å", "on_the_relaxed_bare_face": "each element's outermost atom lies at a depth of 0.0 Å for O, 0.5 Å for Co and 0.6 Å for Pd", "note": "The lattice lengths are the unstrained crystal's, and the bare levels the strained film's.", "bare_work_function_eV": 5.0}, "fit": "5 cells of PdCoO₂(01-12) on 8 of TiSe₂(0001), with [01-1-1] along [1-100], in 87.1 Å² and 148 atoms; the film is strained by +0.7% and +0.1% in the plane and −0.3% along its normal", "values": {"work_of_separation_J_per_m2": 0.74, "shortest_distance_across_A": 2.56, "contact_potential_eV": -0.5}, "standard_errors": {}, "definitions": {"work_of_separation_J_per_m2": "The energy to part the interface into two relaxed slabs, with the film still strained.", "shortest_distance_across_A": "The shortest distance between an atom of the substrate and one of the film.", "contact_potential_eV": "The film's work function less the substrate's, on the bare faces that join."}, "search": ["the learned potential PET-MAD, with D3's dispersion, relaxed 32 placings, and has a work of separation of 0.81 J/m² for this one", "TiSe₂ ends, before relaxing and in one cell of its face, in Se, Ti at 1.5 Å", "PdCoO₂ ends, before relaxing and in one cell of its face, in O, PdCo at 0.5 Å, O at 1.1 Å, O at 2.4 Å"], "other_endings": [], "bonding": "shortest distance across 2.56 Å (Co–Se, the film's atom first); contacts within 1.17 times their covalent radii and 0.7 Å of both atoms' shortest: Co–Se 4.6 per nm² at 2.56–2.72 Å, Pd–Se 5.7 per nm² at 2.62–2.98 Å", "structure": {"cell_A": [[0.0, 6.142, 0.0], [-14.185, 0.0, 0.0], [0.0, 0.0, 34.56]], "symbols": "Se Ti Se Se Ti Se Se Ti Se Se Ti Se Se Ti Se Se Ti Se Se Ti Se Se Ti Se Se Ti Se Se Ti Se Se Ti Se Se Ti Se Se Ti Se Se Ti Se Se Ti Se Se Ti Se O Co Pd O O Co Pd O O Co Pd O O Co Pd O O Co Pd O O Co Pd O O Co Pd O O Co Pd O O Co Pd O O Co Pd O O Co Pd O O Co Pd O O Co Pd O O Co Pd O O Co Pd O O Co Pd O O Co Pd O O Co Pd O O Co Pd O O Co Pd O O Co Pd O O Co Pd O O Co Pd O O Co Pd O O Co Pd O", "substrate_atoms": 48, "positions_from_the_learned_potential_A": [[-8.87, 1.02, 6.56], [-10.65, 6.13, 8.08], [-10.64, 2.05, 9.6], [-8.86, 1.01, 12.66], [-10.65, 6.14, 14.14], [-10.78, 2.09, 15.6], [-10.64, 4.09, 6.56], [-12.42, 3.06, 8.08], [-12.41, 5.12, 9.6], [-10.59, 4.1, 12.59], [-12.44, 3.09, 13.96], [-12.46, 5.07, 15.59], [-5.32, 1.02, 6.56], [-7.1, 6.13, 8.08], [-7.1, 2.05, 9.6], [-5.34, 0.99, 12.55], [-7.08, 6.13, 14.14], [-6.95, 2.09, 15.6], [-7.09, 4.09, 6.56], [-8.87, 3.06, 8.08], [-8.87, 5.12, 9.6], [-7.13, 4.1, 12.59], [-8.86, 3.07, 14.18], [-8.86, 5.06, 15.71], [-1.78, 1.02, 6.56], [-3.55, 6.13, 8.08], [-3.55, 2.05, 9.6], [-1.77, 1.0, 12.49], [-3.54, 6.14, 14.04], [-3.47, 2.09, 15.52], [-3.55, 4.09, 6.56], [-5.33, 3.06, 8.08], [-5.32, 5.12, 9.6], [-3.55, 4.12, 12.47], [-5.28, 3.08, 13.97], [-5.26, 5.07, 15.59], [-12.41, 1.02, 6.56], [-0.01, 6.13, 8.08], [-0.0, 2.05, 9.6], [-12.38, 0.99, 12.55], [-0.01, 0.01, 14.04], [-0.07, 2.09, 15.52], [-0.0, 4.09, 6.56], [-1.78, 3.06, 8.08], [-1.78, 5.12, 9.6], [-14.17, 4.12, 12.47], [-1.77, 3.07, 13.92], [-1.77, 5.07, 15.53], [-7.44, 5.75, 28.0], [-6.02, 4.71, 27.47], [-7.44, 1.5, 27.44], [-7.44, 3.49, 27.04], [-6.02, 5.07, 25.67], [-7.44, 3.93, 25.17], [-6.02, 0.86, 25.14], [-6.02, 2.79, 24.64], [-7.44, 4.41, 23.34], [-6.02, 3.27, 22.82], [-7.44, 0.2, 22.82], [-7.43, 2.13, 22.31], [-6.02, 3.74, 20.99], [-7.43, 2.6, 20.49], [-6.01, 5.67, 20.5], [-6.01, 1.47, 19.98], [-7.46, 3.02, 18.65], [-6.06, 1.83, 18.17], [-7.46, 4.97, 18.25], [-7.47, 0.7, 17.82], [-10.27, 5.75, 28.0], [-8.86, 4.71, 27.47], [-10.27, 1.5, 27.44], [-10.27, 3.49, 27.04], [-8.86, 5.07, 25.67], [-10.28, 3.93, 25.17], [-8.86, 0.86, 25.14], [-8.86, 2.79, 24.64], [-10.27, 4.41, 23.34], [-8.86, 3.27, 22.82], [-10.28, 0.2, 22.82], [-10.28, 2.13, 22.31], [-8.86, 3.74, 21.01], [-10.28, 2.6, 20.49], [-8.86, 5.66, 20.54], [-8.86, 1.46, 20.05], [-10.26, 3.02, 18.65], [-8.86, 1.79, 18.26], [-10.25, 4.97, 18.25], [-10.24, 0.7, 17.82], [-13.11, 5.75, 28.0], [-11.69, 4.71, 27.47], [-13.11, 1.5, 27.44], [-13.11, 3.49, 27.04], [-11.69, 5.07, 25.67], [-13.11, 3.93, 25.17], [-11.69, 0.86, 25.14], [-11.69, 2.79, 24.64], [-13.11, 4.41, 23.34], [-11.69, 3.27, 22.82], [-13.11, 0.2, 22.82], [-13.12, 2.14, 22.29], [-11.7, 3.75, 20.99], [-13.12, 2.61, 20.45], [-11.7, 5.67, 20.5], [-11.71, 1.47, 19.98], [-13.08, 3.05, 18.59], [-11.66, 1.83, 18.16], [-13.08, 5.02, 18.18], [-13.08, 0.77, 17.71], [-1.76, 5.75, 28.0], [-0.34, 4.71, 27.47], [-1.76, 1.5, 27.44], [-1.76, 3.49, 27.04], [-0.35, 5.07, 25.67], [-1.76, 3.93, 25.17], [-0.34, 0.86, 25.14], [-0.34, 2.79, 24.64], [-1.76, 4.41, 23.34], [-0.35, 3.27, 22.82], [-1.76, 0.2, 22.82], [-1.76, 2.14, 22.28], [-0.35, 3.75, 20.98], [-1.76, 2.62, 20.43], [-0.35, 5.68, 20.46], [-0.35, 1.48, 19.93], [-1.77, 3.07, 18.57], [-0.33, 1.87, 18.1], [-1.76, 5.04, 18.16], [-1.77, 0.8, 17.68], [-4.6, 5.75, 28.0], [-3.18, 4.71, 27.47], [-4.6, 1.5, 27.44], [-4.6, 3.49, 27.04], [-3.18, 5.07, 25.67], [-4.6, 3.93, 25.17], [-3.18, 0.86, 25.14], [-3.18, 2.79, 24.64], [-4.6, 4.41, 23.34], [-3.18, 3.27, 22.82], [-4.6, 0.2, 22.82], [-4.6, 2.14, 22.29], [-3.18, 3.75, 20.98], [-4.6, 2.61, 20.45], [-3.18, 5.68, 20.46], [-3.18, 1.48, 19.93], [-4.63, 3.05, 18.59], [-3.2, 1.87, 18.1], [-4.64, 5.02, 18.18], [-4.64, 0.77, 17.71]], "relaxed_positions_A": [[-8.87, 1.02, 6.56], [-10.65, 6.13, 8.08], [-10.64, 2.05, 9.6], [-8.86, 1.05, 12.69], [-10.67, 6.15, 14.16], [-10.77, 2.12, 15.63], [-10.64, 4.09, 6.56], [-12.42, 3.06, 8.08], [-12.41, 5.12, 9.6], [-10.61, 4.13, 12.62], [-12.45, 3.11, 14.01], [-12.47, 5.09, 15.61], [-5.32, 1.02, 6.56], [-7.1, 6.13, 8.08], [-7.1, 2.05, 9.6], [-5.33, 1.03, 12.59], [-7.06, 6.15, 14.16], [-6.96, 2.12, 15.63], [-7.09, 4.09, 6.56], [-8.87, 3.06, 8.08], [-8.87, 5.12, 9.6], [-7.12, 4.13, 12.62], [-8.86, 3.1, 14.16], [-8.86, 5.11, 15.69], [-1.78, 1.02, 6.56], [-3.55, 6.13, 8.08], [-3.55, 2.05, 9.6], [-1.77, 1.03, 12.53], [-3.52, 6.16, 14.06], [-3.47, 2.11, 15.57], [-3.55, 4.09, 6.56], [-5.33, 3.06, 8.08], [-5.32, 5.12, 9.6], [-3.56, 4.14, 12.5], [-5.27, 3.11, 14.01], [-5.26, 5.09, 15.61], [-12.41, 1.02, 6.56], [-0.01, 6.13, 8.08], [-0.0, 2.05, 9.6], [-12.39, 1.03, 12.59], [-0.02, 0.02, 14.06], [-0.08, 2.11, 15.57], [-0.0, 4.09, 6.56], [-1.78, 3.06, 8.08], [-1.78, 5.12, 9.6], [-14.17, 4.14, 12.5], [-1.77, 3.11, 13.95], [-1.77, 5.09, 15.55], [-7.44, 5.72, 28.02], [-6.02, 4.68, 27.49], [-7.44, 1.47, 27.46], [-7.44, 3.46, 27.05], [-6.02, 5.04, 25.68], [-7.44, 3.9, 25.19], [-6.02, 0.83, 25.16], [-6.02, 2.76, 24.66], [-7.44, 4.38, 23.36], [-6.02, 3.24, 22.84], [-7.44, 0.17, 22.84], [-7.43, 2.1, 22.34], [-6.01, 3.72, 21.01], [-7.43, 2.57, 20.52], [-6.0, 5.65, 20.52], [-6.01, 1.44, 20.0], [-7.46, 3.01, 18.69], [-6.07, 1.83, 18.19], [-7.46, 4.97, 18.31], [-7.48, 0.7, 17.85], [-10.27, 5.72, 28.02], [-8.86, 4.68, 27.49], [-10.27, 1.47, 27.46], [-10.27, 3.46, 27.05], [-8.86, 5.04, 25.68], [-10.28, 3.9, 25.19], [-8.86, 0.83, 25.16], [-8.86, 2.76, 24.66], [-10.27, 4.38, 23.36], [-8.86, 3.24, 22.84], [-10.28, 0.17, 22.84], [-10.28, 2.1, 22.34], [-8.86, 3.71, 21.03], [-10.28, 2.57, 20.52], [-8.86, 5.64, 20.57], [-8.86, 1.43, 20.08], [-10.25, 3.01, 18.69], [-8.86, 1.79, 18.29], [-10.25, 4.97, 18.31], [-10.23, 0.7, 17.85], [-13.11, 5.72, 28.02], [-11.69, 4.68, 27.49], [-13.11, 1.47, 27.46], [-13.11, 3.46, 27.05], [-11.69, 5.04, 25.68], [-13.11, 3.9, 25.19], [-11.69, 0.83, 25.16], [-11.69, 2.76, 24.66], [-13.11, 4.38, 23.36], [-11.69, 3.24, 22.84], [-13.11, 0.17, 22.84], [-13.12, 2.1, 22.31], [-11.7, 3.72, 21.01], [-13.12, 2.58, 20.46], [-11.71, 5.65, 20.52], [-11.7, 1.44, 20.0], [-13.08, 3.04, 18.62], [-11.65, 1.83, 18.18], [-13.07, 5.02, 18.21], [-13.06, 0.76, 17.72], [-1.76, 5.72, 28.02], [-0.34, 4.68, 27.49], [-1.76, 1.47, 27.46], [-1.76, 3.46, 27.05], [-0.35, 5.04, 25.68], [-1.76, 3.9, 25.19], [-0.34, 0.83, 25.16], [-0.34, 2.76, 24.66], [-1.76, 4.38, 23.36], [-0.35, 3.24, 22.84], [-1.76, 0.17, 22.84], [-1.76, 2.1, 22.3], [-0.35, 3.73, 20.99], [-1.76, 2.59, 20.44], [-0.35, 5.66, 20.47], [-0.35, 1.45, 19.94], [-1.76, 3.05, 18.59], [-0.32, 1.86, 18.1], [-1.76, 5.03, 18.18], [-1.76, 0.78, 17.68], [-4.6, 5.72, 28.02], [-3.18, 4.68, 27.49], [-4.6, 1.47, 27.46], [-4.6, 3.46, 27.05], [-3.18, 5.04, 25.68], [-4.6, 3.9, 25.19], [-3.18, 0.83, 25.16], [-3.18, 2.76, 24.66], [-4.6, 4.38, 23.36], [-3.18, 3.24, 22.84], [-4.6, 0.17, 22.84], [-4.6, 2.1, 22.31], [-3.18, 3.73, 20.99], [-4.59, 2.58, 20.47], [-3.18, 5.66, 20.47], [-3.18, 1.45, 19.94], [-4.63, 3.04, 18.62], [-3.21, 1.86, 18.1], [-4.64, 5.02, 18.21], [-4.66, 0.76, 17.72]], "largest_force_eV_per_A": 0.017}, "notes_on_the_results": {"warnings": ["TiSe₂ has few states at its Fermi level, which its faces, strain or doping can therefore move, and it's calculated without spin–orbit coupling."]}, "run_times": ["structure search with the learned potential PET-MAD and D3 (148 atoms): 292 s on 16 vCPUs (AMD EPYC).", "r²SCAN+rVV10 relaxation of a slab in our DFT code, 3 runs (48 to 148 atoms): 128 to 611 s each on 16 vCPUs (AMD EPYC).", "r²SCAN+rVV10 single point of a slab in our DFT code (148 atoms): 396 s on 60 vCPUs (Intel Xeon).", "r²SCAN+rVV10 single point of a slab in our DFT code, 2 runs (48 to 100 atoms): 108 to 247 s each on 16 vCPUs (AMD EPYC)."]}